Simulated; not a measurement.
{"formula": "NiAsF", "space_group": "P2_1", "property": "band gap", "method": {"name": "HSE06, without phonons or spin–orbit coupling", "program": "dft", "known_error": "In our tests on 44 magnetic insulators of 3d metals, HSE06 missed the measured gap, mostly an edge of absorption, by 0.7 eV on average, and was usually too wide."}, "notes": ["Whether the gap is direct is judged in the zone of the magnetic cell, which is twice as large as the crystal's primitive cell and folds its bands.", "HSE06 can hold up moments and open a false gap in a compound that is really a metal, as many with one d electron or a mixed valence are.", "The remaining notes are on the crystal's structure and ground state.", "r²SCAN can choose the wrong magnetic order, or give one to a crystal that really has none."], "caution": "The crystal's structure or ground state is in some doubt; see the notes after the results.", "values": {"band_gap_eV": 0.69, "gap_type": "indirect", "least_direct_gap_eV": 1.06}, "structure": {"cell": {"a": 3.45, "b": 4.258, "c": 5.874, "beta": 93.43}, "sites": [["Ni", "2a", 0.2276, 0, 0.2961], ["As", "2a", 0.298, 0.6989, 0.9624], ["F", "2a", 0.2489, 0.3189, 0.5391]], "relaxed_in": "r²SCAN", "starting_structure": "a calculated one from the Open Quantum Materials Database"}, "ground_state": {"method": "r²SCAN", "program": "dft", "energy_above_hull_meV_per_atom": 349, "band_gap_eV": 0.4, "magnetic_order": "antiferromagnetic"}, "notes_on_the_results": {"notes": ["The remaining notes are on the crystal's structure and ground state.", "The crystal's relaxation began in space group Pmn2_1 with 6 atoms in the primitive cell, and didn't keep that symmetry.", "Against the structure on which the magnetic orders were first compared, the lowest one's relaxation strains the crystal by up to 5.2% and shifts atoms by up to 0.16 Å."]}, "run_times": {"this_property": ["HSE06 single point with band energies (12 atoms, 48 k-points, bands at 9 k-points, spin-polarised): 72 s on 16 vCPUs (AMD EPYC).", "PBEsol+U single point, 2 runs (12 atoms, 20 k-points, spin-polarised): 7 to 11 s each on 4 vCPUs (AMD EPYC).", "PBEsol+U search for the lowest filling of the orbitals (12 atoms, 20 k-points, spin-polarised, light settings): 10 s on 4 vCPUs (AMD EPYC).", "HSE06 single point with band energies (12 atoms, 48 k-points, bands at 9 k-points, spin-polarised): 6.0 min on 16 vCPUs (AMD EPYC).", "Together these used 2.0 vCPU-hours."]}}